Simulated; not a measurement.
{"formula": "C12H8Cl2O9Pb2S2", "space_group": "P-1", "property": "spin–orbit splittings at the band edges", "method": {"name": "r²SCAN with spin–orbit coupling", "program": "dft", "known_error": "In our tests on 11 semiconductors with no atom heavier than tellurium, r²SCAN's split-off energies were typically 5% under the measured ones (in Carrier and Wei, arXiv:cond-mat/0403409), while its gaps are usually too narrow, and its spin splittings have had only one test against measurement (Sakano et al., arXiv:1205.3005)."}, "notes": ["The bands, and so the gap, were made self-consistent with spin–orbit coupling, with no atom moved.", "The crystal has an inversion, which with time reversal keeps every level twofold, so no band's spins are split.", "Coordinates of k are in the reciprocal axes of the conventional cell.", "The remaining notes are on the crystal's structure and ground state.", "The gap in r²SCAN+rVV10 is typically 20 to 30% too narrow, by our tests.", "With spin–orbit coupling a gap in r²SCAN+rVV10 is usually too narrow, so it needn't be nearer the real one than the gap without."], "caution": "The crystal's structure or ground state is in some doubt; see the notes after the results.", "values": {"r²SCAN_gap_without_the_coupling_eV": 3.32, "r²SCAN_gap_with_the_coupling_eV": 3.13, "valence_top_at": "zone-boundary point k = (0.5, 0, 0)", "conduction_bottom_at": "zone-boundary point k = (0.5, 0, 0)", "valence_spin_splitting_meV": 0, "valence_spin_splitting_coefficient_α_eV_Å": 0, "conduction_spin_splitting_meV": 0, "conduction_spin_splitting_coefficient_α_eV_Å": 0}, "structure": {"cell": {"a": 7.096, "b": 10.47, "c": 12.307, "alpha": 93.69, "beta": 89.66, "gamma": 110.59}, "sites": [["Pb", "2i", 0.1793, 0.4002, 0.4603], ["Pb", "2i", 0.1998, 0.9329, 0.4284], ["H", "2i", 0.0975, 0.6672, 0.2128], ["H", "2i", 0.0766, 0.4003, 0.9659], ["H", "2i", 0.127, 0.2624, 0.0797], ["H", "2i", 0.2224, 0.2577, 0.269], ["H", "2i", 0.3909, 0.5985, 0.2841], ["H", "2i", 0.3986, 0.0946, 0.8853], ["H", "2i", 0.4942, 0.4909, 0.2745], ["H", "2i", 0.4934, 0.763, 0.8386], ["C", "2i", 0.0301, 0.1849, 0.1295], ["C", "2i", 0.0327, 0.426, 0.7981], ["C", "2i", 0.0351, 0.9162, 0.6947], ["C", "2i", 0.0828, 0.1831, 0.2374], ["C", "2i", 0.0989, 0.5063, 0.709], ["C", "2i", 0.13, 0.4642, 0.8984], ["C", "2i", 0.1442, 0.9142, 0.9142], ["C", "2i", 0.2079, 0.0166, 0.7433], ["C", "2i", 0.2641, 0.0161, 0.8514], ["C", "2i", 0.2694, 0.6271, 0.7264], ["C", "2i", 0.2948, 0.5857, 0.9133], ["C", "2i", 0.3654, 0.6685, 0.8279], ["O", "2i", 0.0163, 0.0839, 0.4096], ["O", "2i", 0.0071, 0.469, 0.6122], ["O", "2i", 0.2236, 0.2225, 0.6324], ["O", "2i", 0.2118, 0.7542, 0.5619], ["O", "2i", 0.3664, 0.501, 0.2903], ["O", "2i", 0.4121, 0.0782, 0.5667], ["O", "2i", 0.4333, 0.6237, 0.5394], ["O", "2i", 0.4575, 0.1616, 0.347], ["O", "2i", 0.4681, 0.7712, 0.2732], ["S", "2i", 0.3521, 0.1477, 0.6635], ["S", "2i", 0.3728, 0.7198, 0.6134], ["Cl", "2i", 0.2114, 0.9122, 0.0496], ["Cl", "2i", 0.4131, 0.6332, 0.0398]], "relaxed_in": "r²SCAN+rVV10", "starting_structure": "a measured one from the Crystallography Open Database"}, "ground_state": {"method": "r²SCAN+rVV10", "program": "dft", "energy_above_hull_meV_per_atom": 245, "magnetic_order": "none"}, "notes_on_the_results": {"notes": ["Without the coupling, neither edge is a threefold level that lies clear of the other bands, so no split-off energy is given.", "The remaining notes are on the crystal's structure and ground state.", "Its volume ends 5% smaller than in the measured structure from which it began. The calculation leaves out thermal and zero-point expansion.", "The ground state's band edges weren't searched for again with spin–orbit coupling, so its gap with that may be too wide."]}, "run_times": {"this_property": ["r²SCAN single point, 2 runs (70 atoms): 18 s (12 k-points) and 22 s (60 k-points) on 16 vCPUs.", "r²SCAN single point with band energies, 3 runs (70 atoms, 12 k-points): from 11 s (bands at 15 k-points) to 29 s (bands at 69 k-points) on 16 vCPUs (AMD EPYC), summing to 62 s.", "r²SCAN+SOC single point with band energies (70 atoms, 12 k-points, with a search for the band edges over many further k-points): 1.7 min on 16 vCPUs (Intel Xeon).", "Together these used 54 vCPU-minutes."]}}